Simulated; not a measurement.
{"formula": "ScPdAl2", "space_group": "Cmcm", "property": "plasma frequency and Fermi velocity", "method": {"name": "r²SCAN", "program": "The DFT code and BoltzTraP2 26.3.1", "known_error": "In our tests on 28 metals, its plasma frequencies missed the measured ones by 13% in the median and were mostly too high, most of all in the magnets Fe and FeSn, at 1.7 and 2.6 times the measured."}, "notes": ["BoltzTraP2 interpolated the bands from 684 irreducible k-points. The sums over the Fermi surface are at 300 K, without spin–orbit coupling. The plasma frequency is Drude's, unscreened. All electrons are taken to have one mean free path λ, which isn't calculated. Correlations that make electrons heavier are left out."], "structure": {"cell": {"a": 4.197, "b": 9.749, "c": 6.744}, "sites": [["Sc", "4c", 0, 0.0729, 0.25], ["Pd", "4c", 0, 0.7929, 0.25], ["Al", "8f", 0, 0.3615, 0.0502]], "relaxed_in": "r²SCAN", "starting_structure": "a calculated one from the Alexandria database"}, "values": {"plasma_frequency_eV": 3.96, "rms_fermi_velocity_1e5_m_per_s": 4.99, "resistivity_times_mean_free_path_1e-16_ohm_m2": 16.9, "lowest_plasma_frequency_eV": 3.12, "highest_plasma_frequency_eV": 4.63, "resistivity_times_mean_free_path_along_best_axis_1e-16_ohm_m2": 12.9, "resistivity_times_mean_free_path_along_worst_axis_1e-16_ohm_m2": 24.8}, "ground_state": {"method": "r²SCAN", "program": "dft", "energy_above_hull_meV_per_atom": 0, "magnetic_order": "none"}, "notes_on_the_results": {"notes": ["The plasma frequency is 4.63 eV along a, 4.00 along b and 3.12 along c, with a root mean square of 3.96. On their own k-mesh, these sums have 0.42 states per eV and atom at the Fermi level.", "The resistivity times λ is 12.9 × 10⁻¹⁶ Ω m² along a, 16.8 along b and 24.8 along c, with a harmonic mean of 16.9."]}, "run_times": {"this_property": ["r²SCAN single point with band energies (8 atoms, 320 k-points, bands at 108 k-points): 17 s on 4 vCPUs (AMD EPYC).", "r²SCAN single point with band energies, 4 runs (8 atoms, 320 k-points): from 9 s (bands at 320 k-points) to 13 s (bands at 684 k-points) on 16 vCPUs (AMD EPYC), summing to 44 s.", "BoltzTraP2, band interpolation and Boltzmann transport, 3 runs (8 atoms): from 6 s (5 bands, 108 irreducible k-points) to 10 s (6 bands, 684 irreducible k-points) on 4 vCPUs (AMD EPYC), summing to 25 s.", "Together these used 15 vCPU-minutes."]}}